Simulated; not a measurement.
{"formula": "LaRu4Bi12", "space_group": "Im-3", "property": "relaxed structure and formation energy", "method": {"name": "r²SCAN+rVV10", "program": "dft"}, "notes": ["A learned potential took the relaxation's first steps, and DFT finished it. No distortion of lower symmetry was looked for, except any that an order of spins or orbitals brings, so the crystal may be unstable against one.", "The hull is built from a list of measured and predicted phases of these elements, in the same method. Most of those were relaxed by a learned potential and then loosely by DFT, which in a few left the potential's cell as it was.", "In our tests the cohesive energies of 22 transition metals missed by 0.4 eV per atom on average, and a compound carries its elements' errors in proportion.", "Without spin–orbit coupling, which lowers free atoms of Tl, Pb, Bi and Po, the cohesive energy is too high.", "The states at the Fermi level are averaged over about 0.1 eV.", "The formation energy is relative to double hcp La, hcp Ru and rhombohedral Bi.", "Our list of phases has no other structure of this formula, so none was compared."], "structure": {"cell": {"a": 9.673}, "sites": [["La", "2a", 0, 0, 0], ["Ru", "8c", 0.25, 0.25, 0.25], ["Bi", "24g", 0, 0.1605, 0.3357]], "relaxed_in": "r²SCAN+rVV10", "before_relaxation": {"source": "a guess, made by putting other elements into another crystal's structure, and relaxing or resizing it with learned potentials", "space_group": "Im-3", "cell": {"a": 9.726}, "sites": [["La", "2a", 0, 0, 0], ["Ru", "8c", 0.25, 0.25, 0.25], ["Bi", "24g", 0, 0.1593, 0.3358]]}}, "values": {"formation_energy_eV_per_atom": -0.11, "energy_above_hull_meV_per_atom": 47, "cohesive_energy_eV_per_atom": 3.73, "band_gap_eV": 0.0, "states_at_fermi_level_per_eV_per_atom": 0.55, "unenhanced_sommerfeld_coefficient_mJ_per_K2_per_mol_of_atoms": 1.3, "density_g_per_cm3": 11.2, "volume_Å3_per_atom": 26.62, "magnetic_order": "none", "formation_energy_with_spin_orbit_eV_per_atom": -0.062, "band_gap_with_spin_orbit_eV": 0.0, "states_at_fermi_level_with_spin_orbit_per_eV_per_atom": 0.45, "dimensions_of_bonding": 3, "is_polar": false, "nearest_neighbours_Å": {"Ru–Bi": 2.7, "La–Bi": 3.6}, "neighbours": {"La": "12 Bi at 3.60 Å [distorted icosahedron]", "Ru": "6 Bi at 2.70 Å [octahedron, angles 85 to 95°]", "Bi": "2 Ru at 2.70 Å (127° apart), 2 Bi at 3.10 and 3.18 Å and 1 La at 3.60 Å"}, "lowest_mixture_of_other_formulas": [{"formula": "Bi", "share_of_atoms": 0.588}, {"formula": "Ru", "share_of_atoms": 0.235}, {"formula": "LaBi2", "space_group": "C2/m", "share_of_atoms": 0.176, "formation_energy_eV_per_atom": -0.887, "structure_is_from": "our own calculations"}], "energy_above_that_mixture_meV_per_atom": 47}, "notes_on_the_results": {"notes": ["The values with spin–orbit coupling rest on a further run, with no atom moved. All the others leave it out. In our tests on four compounds of Pb, formation energies lay 0.12 eV per atom below measured enthalpies on average without the coupling, and 0.03 below with it. The coupling's change in the states at the Fermi level is only rough, above all near a band's edge, since its tetrahedra aren't corrected for the bands' curvature.", "The relaxed crystal is itself among the listed phases, one built by analogy with a form of LaRu₄Sb₁₂.", "No moments survive from a start with parallel spins."], "on_the_method": {"known_error": "On compounds with a large volume per atom in our tests, it missed measured formation enthalpies by 0.06 eV per atom and volumes by 1.7% on average. Its competing phases and elements may have used any of our builds. Put on one zero, their energies agreed within 0.13 meV per atom in nine of ten, but about one magnetic run in fifty ended in another state."}}, "run_times": {"relaxation_and_ground_state": ["The learned potential PET-MAD, first guess at the structure, which DFT may not use (17 atoms): 7 s on 4 vCPUs (AMD EPYC).", "r²SCAN+rVV10 single point, 2 runs (17 atoms): 15 s (5×5×5 k-mesh, light settings) and 24 s (3×3×3 k-mesh, spin-polarised) on 4 vCPUs (Intel Xeon).", "r²SCAN+rVV10 single point, 2 runs (17 atoms): 7 s (5×5×5 k-mesh, spin-polarised, light settings) and 9 s (6×6×6 k-mesh) on 16 vCPUs (Intel Xeon).", "r²SCAN+rVV10 relaxation (17 atoms, 5×5×5 k-mesh, 5 steps): 17 s on 16 vCPUs (Intel Xeon).", "r²SCAN+rVV10 single point with band energies (17 atoms, 5×5×5 k-mesh, bands at 35 k-points): 19 s on 16 vCPUs (Intel Xeon).", "r²SCAN+rVV10 single point with density of states (17 atoms, 4×4×4 k-mesh, 8×8×8 k-mesh for the density of states): 18 s on 16 vCPUs (Intel Xeon).", "r²SCAN+rVV10+SOC single point with density of states (17 atoms, 4×4×4 k-mesh, 8×8×8 k-mesh for the density of states): 61 s on 16 vCPUs (Intel Xeon).", "Together these used 38 vCPU-minutes."]}}